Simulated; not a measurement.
{"formula": "Y3PdAu2In3", "space_group": "P-62m", "property": "plasma frequency and Fermi velocity", "method": {"name": "r²SCAN", "program": "The DFT code and BoltzTraP2 26.3.1", "known_error": "In our tests on 28 metals, its plasma frequencies missed the measured ones by 13% in the median and were mostly too high, most of all in the magnets Fe and FeSn, at 1.7 and 2.6 times the measured."}, "notes": ["BoltzTraP2 interpolated the bands from 247 irreducible k-points. The sums over the Fermi surface are at 300 K, without spin–orbit coupling. The plasma frequency is Drude's, unscreened. All electrons are taken to have one mean free path λ, which isn't calculated. Correlations that make electrons heavier are left out."], "structure": {"cell": {"a": 7.747, "c": 3.873}, "sites": [["Y", "3f", 0.4049, 0, 0], ["Pd", "1a", 0, 0, 0], ["Au", "2d", "1/3", "2/3", 0.5], ["In", "3g", 0.7451, 0, 0.5]], "relaxed_in": "r²SCAN", "starting_structure": "a calculated one from the Open Quantum Materials Database"}, "values": {"plasma_frequency_eV": 3.75, "rms_fermi_velocity_1e5_m_per_s": 5.31, "resistivity_times_mean_free_path_1e-16_ohm_m2": 19.3, "lowest_plasma_frequency_eV": 2.63, "highest_plasma_frequency_eV": 5.32, "resistivity_times_mean_free_path_along_best_axis_1e-16_ohm_m2": 9.76, "resistivity_times_mean_free_path_along_worst_axis_1e-16_ohm_m2": 38.0}, "ground_state": {"method": "r²SCAN", "program": "dft", "energy_above_hull_meV_per_atom": 0, "magnetic_order": "none"}, "notes_on_the_results": {"notes": ["The plasma frequency is 2.63 eV in the ab plane and 5.32 along c, with a root mean square of 3.75. On their own k-mesh, these sums have 0.43 states per eV and atom at the Fermi level.", "The resistivity times λ is 38.0 × 10⁻¹⁶ Ω m² in the ab plane and 9.76 along c, with a harmonic mean of 19.3."]}, "run_times": {"this_property": ["r²SCAN single point with band energies (9 atoms, 250 k-points, bands at 49 k-points): 21 s on 4 vCPUs (AMD EPYC).", "r²SCAN single point with band energies, 4 runs (9 atoms, 250 k-points): from 14 s (bands at 247 k-points) to 21 s (bands at 320 k-points) on 16 vCPUs (AMD EPYC), summing to 72 s.", "BoltzTraP2, band interpolation and Boltzmann transport, 3 runs (9 atoms, 6 bands): from 9 s (247 irreducible k-points) to 10 s (108 irreducible k-points) on 4 vCPUs (AMD EPYC), summing to 29 s.", "Together these used 23 vCPU-minutes."]}}